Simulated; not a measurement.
{"formula": "Sr2NiPd3Ga4", "space_group": "P-4m2", "property": "electric field gradients and quadrupole couplings", "method": {"name": "r²SCAN", "program": "our DFT code", "known_error": "In our tests on 74 crystals, 83 quadrupole couplings of various elements lay typically 10% from the measured ones, and within 25% four times in five, though small ones can be far off."}, "notes": ["The gradients are for atoms at rest. Vzz is the tensor's principal value of largest size. A coupling is the size of eQVzz/h, for the isotope's tabulated quadrupole moment Q (Stone, IAEA, INDC(NDS)-0833, 2021). A site's number counts its element's sites in the structure's order.", "The gradient at Ni is less sure than the known error says. In our repeats of gradients over 0.3 × 10²¹ V/m² that passed our other checks, our DFT code's and VASP's sizes differed by over a quarter at 17 of 48 sites of Ni and 12 of 44 of Ir, against 4% of all others."], "caution": "Some of these results are doubtful; see the notes after them.", "structure": {"cell": {"a": 4.402, "c": 10.032}, "sites": [["Sr", "2g", 0, 0.5, 0.2418], ["Ni", "1a", 0, 0, 0], ["Pd", "1b", 0.5, 0.5, 0], ["Pd", "2g", 0, 0.5, 0.6315], ["Ga", "1c", 0.5, 0.5, 0.5], ["Ga", "1d", 0, 0, 0.5], ["Ga", "2g", 0, 0.5, 0.8876]], "relaxed_in": "r²SCAN", "starting_structure": "a calculated one from the Alexandria database"}, "values": {"sites": {"Sr": {"Vzz_1e21_V_per_m2": 0.98, "asymmetry": 0.09, "isotope": "87Sr", "quadrupole_coupling_size_MHz": 7.26, "highest_NQR_line_MHz": 1.21}, "Ni": {"Vzz_1e21_V_per_m2": 1.09, "asymmetry": 0.0, "isotope": "61Ni", "quadrupole_coupling_size_MHz": 4.27, "highest_NQR_line_MHz": 2.14}, "Pd1": {"Vzz_1e21_V_per_m2": 9.67, "asymmetry": 0.0, "isotope": "105Pd", "quadrupole_coupling_size_MHz": 154, "highest_NQR_line_MHz": 46.3}, "Pd2": {"Vzz_1e21_V_per_m2": -2.75, "asymmetry": 0.0, "isotope": "105Pd", "quadrupole_coupling_size_MHz": 44.0, "highest_NQR_line_MHz": 13.2}, "Ga1": {"Vzz_1e21_V_per_m2": -1.34, "asymmetry": 0.0, "Vzz_axis": "along c", "isotope": "69Ga", "quadrupole_coupling_size_MHz": 5.53, "highest_NQR_line_MHz": 2.76}, "Ga2": {"Vzz_1e21_V_per_m2": -1.1, "asymmetry": 0.0, "Vzz_axis": "along c", "isotope": "69Ga", "quadrupole_coupling_size_MHz": 4.55, "highest_NQR_line_MHz": 2.28}, "Ga3": {"Vzz_1e21_V_per_m2": -1.18, "asymmetry": 0.02, "Vzz_axis": "along c (towards a neighbouring Pd)", "isotope": "69Ga", "quadrupole_coupling_size_MHz": 4.88, "highest_NQR_line_MHz": 2.44}}}, "ground_state": {"method": "r²SCAN", "program": "our DFT code", "energy_above_hull_meV_per_atom": 46, "magnetic_order": "none"}, "notes_on_the_results": {"notes": ["By Löwdin's projections, Ga1's p orbital along the axis of Vzz holds 0.74 electrons, and the two across it 0.67 each on average; Ga2's p orbital along the axis of Vzz holds 0.74 electrons, and the two across it 0.67 each on average; Ga3's p orbital along the axis of Vzz holds 0.80 electrons, and the two across it 0.76 each on average. These counts move charge from anions to cations, so they compare only between sites with like neighbours, and to about 0.03 electron. In our tests an imbalance of under 0.2 electron followed the gradient poorly.", "The gradient at Pd1 and Pd2 is what is left of large parts that cancel. In our repeats of gradients over 0.3 × 10²¹ V/m² that passed our other checks, our DFT code's and VASP's sizes differed by over a quarter at 3 of 36 sites of Pd and 12 of 55 of Pt.", "At Sr, Ni, Pd1 and Pd2, a coarser mesh of k-points may change the gradient by up to a quarter, or by 0.04 × 10²¹ V/m² where it is small."]}, "run_times": {"this_property": ["Our DFT code, r²SCAN single point with electric field gradients (10 atoms, 2,028 k-points): 25 s on 16 vCPUs (AMD EPYC).", "Our DFT code, r²SCAN single point with electric field gradients (10 atoms, 968 k-points): 64 s on 4 vCPUs (AMD EPYC).", "Our DFT code, r²SCAN single point (10 atoms, 432 k-points): 53 s on 4 vCPUs (AMD EPYC).", "Together these used 14 vCPU-minutes."]}}